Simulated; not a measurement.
{"formula": "Ba3SrGe2O8", "space_group": "P-3m1", "property": "quasiparticle band gap", "method": {"name": "G₀W₀ from r²SCAN, without phonons or spin–orbit coupling, but for the values that name the coupling", "program": "dft", "known_error": "In our tests on 25 oxides such as SnO₂, CaO and LaAlO₃, G₀W₀ from r²SCAN missed 12 measured band gaps by 0.4 eV on average, either way, and lay 0.3 above 13 edges of absorption."}, "notes": ["For the gap with spin–orbit coupling, each band edge is moved as the coupling moves it in r²SCAN.", "Excitons absorb light below this gap: by some tens of meV in a covalent semiconductor, by up to several tenths of an eV in an oxide, and by 1 to 4 eV where molecular ions or separate groups, such as NO₂⁻ or VO₄³⁻, hold them.", "The DFT code gives the quasiparticle levels, and our own scripts extrapolate them in plane waves and k-points and interpolate them onto a denser mesh of k-points."], "caution": "Some of these results are doubtful; see the notes after them.", "structure": {"cell": {"a": 5.999, "c": 7.609}, "sites": [["Ba", "1a", 0, 0, 0], ["Ba", "2d", "1/3", "2/3", 0.3351], ["Sr", "1b", 0, 0, 0.5], ["Ge", "2d", "1/3", "2/3", 0.794], ["O", "2d", "1/3", "2/3", 0.0207], ["O", "6i", 0.1771, 0.8229, 0.7026]], "relaxed_in": "r²SCAN", "starting_structure": "a calculated one from the Alexandria database"}, "values": {"band_gap_eV": 6.68, "gap_type": "direct, or nearly so", "valence_top_at": "Γ", "conduction_bottom_at": "Γ", "least_direct_gap_eV": 6.68, "numerical_error_eV": 0.08, "quasiparticle_weight_at_valence_top": 0.77, "quasiparticle_weight_at_conduction_bottom": 0.85, "gap_between_the_same_states_in_r²SCAN_eV": 4.91, "gap_between_the_same_states_with_bare_exchange_eV": 14.2, "band_gap_with_spin_orbit_eV": 6.66, "least_direct_gap_with_spin_orbit_eV": 6.66}, "ground_state": {"method": "r²SCAN", "program": "dft", "energy_above_hull_meV_per_atom": 36, "band_gap_eV": 4.91, "magnetic_order": "none"}, "notes_on_the_results": {"notes": ["Other k-points, in another valley or along a flat band, lie so near an edge in energy that whether the gap is direct is too close to tell. Taken at face value, the valence band is 0.02 eV lower at K than at Γ.", "On 36 k-points, with the screening and the empty bands cut off at 100 eV, G₀W₀'s gap is an unconverged 6.23 eV. Extrapolating the mesh, from 18 and 36 points, changes that by 0.00 eV. Extrapolating the basis, by runs with harder PAW files and cutoffs of up to 260 eV on a coarser mesh, and by a remainder that is fitted to higher cutoffs in small cells, changes it by +0.46 eV. The numerical error is about ±0.08 eV, mostly from the basis.", "Spin–orbit coupling changes r²SCAN's gap by under 0.02 eV."]}, "run_times": {"this_property": ["G₀W₀@r²SCAN quasiparticle energies with their ground state, 4 runs (14 atoms): from 8 s (3 k-points, 597 bands, 100 eV screening cutoff) to 60 s (3 k-points, 1,199 bands, 165 eV screening cutoff) on 4 vCPUs (Intel Xeon), summing to 2.7 min.", "G₀W₀@r²SCAN quasiparticle energies with their ground state, 2 runs (14 atoms): 18 s (36 k-points, 597 bands, 100 eV screening cutoff) and 64 s (3 k-points, 2,316 bands, 260 eV screening cutoff) on 16 vCPUs (Intel Xeon).", "r²SCAN single point with band energies (14 atoms, 36 k-points, bands at 7 k-points): 19 s on 4 vCPUs (Intel Xeon).", "r²SCAN+SOC single point with band energies (14 atoms, 36 k-points, with a search for the band edges over many further k-points): 9 s on 16 vCPUs (Intel Xeon).", "Together these used 36 vCPU-minutes."]}}